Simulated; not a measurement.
{"formula": "CuSc2B4O10", "space_group": "P2_1/c", "property": "magnetic ground state among collinear orders", "method": {"name": "r²SCAN+U (U = 3 eV on Cu)", "program": "dft", "known_error": "It can choose the wrong order, or give one to a crystal that really has none, and on three antiferromagnets of divalent Cu in our tests, r²SCAN with a U made the strongest coupling 1.3 to 1.9 times the measured one. Its competing phases and elements may have used one too. Put on one zero, their energies agreed within 0.13 meV per atom in nine of ten, but about one magnetic run in fifty ended in another state."}, "notes": ["The moments are spins alone, and a site's is that within a sphere whose radius is about 0.4 of its atom's shortest bond.", "A label such as O1 counts that element's sites, in the structure's order.", "In our tests on ten oxides and oxychlorides of divalent Cu, the gap in r²SCAN with a U missed measured ones by 0.4 eV on average, and was from 1.0 too narrow to 0.4 too wide."], "caution": "Some of these results are doubtful; see the notes after them.", "values": {"magnetic_order": "antiferromagnetic", "kind_of_order_is_decided_in_this_method": false, "net_moment_μB_per_formula_unit": 0.0, "site_moments_μB": {"Cu": [0.71, -0.71], "O1": [0.06, -0.06], "O3": [0.05, -0.05]}, "list_of_orders": [{"order": "the ground state's order (spins opposed in none of the Cu–Cu pairs at 4.45 Å, all at 5.76 Å and none at 7.02 Å)", "energy_meV_per_magnetic_atom": -0.1}, {"order": "spins opposed in none of the Cu–Cu pairs at 4.45 Å, half at 5.76 Å and all at 7.02 Å", "energy_meV_per_magnetic_atom": -0.1}, {"order": "spins opposed in none of the Cu–Cu pairs at 4.45 Å, half at 5.76 Å and none at 7.02 Å", "energy_meV_per_magnetic_atom": -0.1}, {"order": "parallel spins", "energy_meV_per_magnetic_atom": 0}, {"order": "spins opposed in all of the Cu–Cu pairs at 4.45 Å, all at 5.76 Å and none at 7.02 Å", "energy_meV_per_magnetic_atom": 0.3}]}, "structure": {"cell": {"a": 4.451, "b": 7.018, "c": 9.128, "beta": 90.72}, "sites": [["Cu", "2a", 0, 0, 0], ["Sc", "4e", 0.0052, 0.0935, 0.6604], ["B", "4e", 0.4644, 0.2266, 0.4245], ["B", "4e", 0.4694, 0.5959, 0.3308], ["O", "4e", 0.2087, 0.0897, 0.1719], ["O", "4e", 0.2222, 0.1048, 0.4644], ["O", "4e", 0.3205, 0.0939, 0.8604], ["O", "4e", 0.3337, 0.6546, 0.1899], ["O", "4e", 0.3524, 0.7269, 0.4436]], "relaxed_in": "r²SCAN+U (U = 3 eV on Cu)", "starting_structure": "a calculated one from the Open Quantum Materials Database"}, "ground_state": {"method": "r²SCAN+U", "program": "dft", "energy_above_hull_meV_per_atom": 10}, "notes_on_the_results": {"notes": ["By their coarse meshes of k-points, the list's energies can be several meV off.", "The lowest orders that were compared lie within 1 meV per magnetic atom of each other, so in this method the crystal would order only below about 10 K, if at all, unless other pairs of spins couple more strongly.", "The magnetic order is undecided, since the lowest states are too close to rank with confidence. One of them has a net moment of 1.0 μB per formula unit, and the values are for another. Spins are parallel out to 4.45 Å, and opposed in all of the Cu–Cu pairs at 5.76 Å and in none at 7.02 Å. The spins form alternating (001) layers, 4.6 Å apart.", "This is the lowest state found from nine collinear starts. The list's distances and energies, per Cu, are from rougher runs with fewer k-points, on the structure relaxed from parallel spins. With the full k-points, and relaxed only where that promised a gain, this state lies 0.1 meV per Cu below parallel spins. Relaxing this order promised next to no gain, so its structure is the one to which the parallel start relaxed. The gap depends on the order: in r²SCAN+U and on the same k-points, another state, with a net moment of 1.0 μB per formula unit, has a gap that is 0.07 eV narrower. The list leaves out further states, from +0.3 up.", "The electrons with a U may settle in several states, and this is the lowest that a search found in this cell."]}}